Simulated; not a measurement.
{"series": "Bilayers of one compound, of α-In₂Se₃'s type, in which one layer is the mirror image of the other", "what_changes": "the compound", "about": "These values are gathered from the members' own records, and the series may have further members that aren't given here. A pair of members is compared in the methods that have both. The methods disagree on it if two put it in opposite orders, each by more than any stated margin, and it's otherwise too close to tell if one is within that margin. Signs are counted likewise. A percentage is null where the mean size is within the margin. Agreement between methods doesn't show that they're right.", "quantities": [{"quantity": "the size of the change in the potential's step between the two hollow stackings, in mV"}, {"quantity": "the barrier to sliding out of the lower hollow, in meV per cell"}, {"quantity": "the binding energy, in meV/Å²"}, {"quantity": "the spacing in the lower hollow, in Å", "methods_and_checks": ["Plane-wave PAW DFT in VASP, for free-standing layers with static nuclei, each in its method's own structure. Any values in HSE06 or the RPA are instead single points on the r²SCAN+rVV10 structures. Each layer's type of structure is assumed, and it may never have been made in that form. r²SCAN+rVV10's steps are 10% off measured ones in bilayers and 20% in thicker stacks, for BN and dichalcogenides. It puts MoS₂'s above those of WS₂, MoSe₂ and WSe₂, where the one study of all four puts it lowest. Barriers, binding energies and gaps weren't checked against measurements, and the one wall's width that was is 51% too large. "], "members": [{"member": "α-In₂Se₃-type Ga₂S₃ (fourfold side down) on α-In₂Se₃-type Ga₂S₃ (fourfold side up), antiparallel", "r²SCAN+rVV10": 3.187}, {"member": "α-In₂Se₃-type Ga₂S₃ (fourfold side up) on α-In₂Se₃-type Ga₂S₃ (fourfold side down), antiparallel", "r²SCAN+rVV10": 3.147}, {"member": "α-In₂Se₃-type Al₂Se₃ (fourfold side down) on α-In₂Se₃-type Al₂Se₃ (fourfold side up), antiparallel", "r²SCAN+rVV10": 3.366}, {"member": "α-In₂Se₃-type Al₂Se₃ (fourfold side up) on α-In₂Se₃-type Al₂Se₃ (fourfold side down), antiparallel", "r²SCAN+rVV10": 3.311}, {"member": "α-In₂Se₃-type Ga₂Se₃ (fourfold side down) on α-In₂Se₃-type Ga₂Se₃ (fourfold side up), antiparallel", "r²SCAN+rVV10": 3.297}, {"member": "α-In₂Se₃-type Ga₂Se₃ (fourfold side up) on α-In₂Se₃-type Ga₂Se₃ (fourfold side down), antiparallel", "r²SCAN+rVV10": 3.224}, {"member": "α-In₂Se₃-type In₂S₃ (fourfold side down) on α-In₂Se₃-type In₂S₃ (fourfold side up), antiparallel", "note": "Its own record lists a doubt.", "r²SCAN+rVV10": 3.029}, {"member": "α-In₂Se₃-type In₂S₃ (fourfold side up) on α-In₂Se₃-type In₂S₃ (fourfold side down), antiparallel", "note": "Its own record lists a doubt.", "r²SCAN+rVV10": 2.986}, {"member": "α-In₂Se₃ (fourfold side down) on α-In₂Se₃ (fourfold side up), antiparallel", "note": "Its own record lists a doubt.", "r²SCAN+rVV10": 3.13}, {"member": "α-In₂Se₃ (fourfold side up) on α-In₂Se₃ (fourfold side down), antiparallel", "note": "Its own record lists a doubt.", "r²SCAN+rVV10": 3.073}, {"member": "α-In₂Se₃-type Al₂Te₃ (fourfold side down) on α-In₂Se₃-type Al₂Te₃ (fourfold side up), antiparallel", "r²SCAN+rVV10": 3.604}, {"member": "α-In₂Se₃-type Al₂Te₃ (fourfold side up) on α-In₂Se₃-type Al₂Te₃ (fourfold side down), antiparallel", "r²SCAN+rVV10": 3.521}, {"member": "α-In₂Se₃-type Ga₂Te₃ (fourfold side down) on α-In₂Se₃-type Ga₂Te₃ (fourfold side up), antiparallel", "note": "In rev-vdW-DF2, rev-vdW-DF2 with spin–orbit coupling, optB86b-vdW and LDA a gap is under 0.15 eV, or closed. So small a gap is rough, since the k-mesh and the smearing can move it by a few hundredths of an eV or more. Its own record lists a doubt.", "r²SCAN+rVV10": 3.53}, {"member": "α-In₂Se₃-type Ga₂Te₃ (fourfold side up) on α-In₂Se₃-type Ga₂Te₃ (fourfold side down), antiparallel", "note": "In rev-vdW-DF2, rev-vdW-DF2 with spin–orbit coupling, optB86b-vdW and LDA a gap is under 0.15 eV, or closed. So small a gap is rough, since the k-mesh and the smearing can move it by a few hundredths of an eV or more. In rev-vdW-DF2, optB86b-vdW and LDA at least one stacking is a semimetal, so the barriers, and any energies from the usual k-points, are rough. Its own record lists a doubt.", "r²SCAN+rVV10": 3.353}, {"member": "α-In₂Se₃-type In₂Te₃ (fourfold side down) on α-In₂Se₃-type In₂Te₃ (fourfold side up), antiparallel", "note": "Its own record lists a doubt.", "r²SCAN+rVV10": 3.38}, {"member": "α-In₂Se₃-type In₂Te₃ (fourfold side up) on α-In₂Se₃-type In₂Te₃ (fourfold side down), antiparallel", "note": "Its own record lists a doubt.", "r²SCAN+rVV10": 3.238}]}, {"quantity": "the gap in the hollow that is lower in r²SCAN+rVV10, in eV", "methods_and_checks": ["Plane-wave PAW DFT in VASP, for free-standing layers with static nuclei, each in its method's own structure. Any values in HSE06 or the RPA are instead single points on the r²SCAN+rVV10 structures. Each layer's type of structure is assumed, and it may never have been made in that form. r²SCAN+rVV10's steps are 10% off measured ones in bilayers and 20% in thicker stacks, for BN and dichalcogenides. It puts MoS₂'s above those of WS₂, MoSe₂ and WSe₂, where the one study of all four puts it lowest. Barriers, binding energies and gaps weren't checked against measurements, and the one wall's width that was is 51% too large. "], "members": [{"member": "α-In₂Se₃-type Ga₂S₃ (fourfold side down) on α-In₂Se₃-type Ga₂S₃ (fourfold side up), antiparallel", "r²SCAN+rVV10": 2.084, "HSE06": 2.643}, {"member": "α-In₂Se₃-type Ga₂S₃ (fourfold side up) on α-In₂Se₃-type Ga₂S₃ (fourfold side down), antiparallel", "r²SCAN+rVV10": 2.081, "HSE06": 2.664}, {"member": "α-In₂Se₃-type Al₂Se₃ (fourfold side down) on α-In₂Se₃-type Al₂Se₃ (fourfold side up), antiparallel", "r²SCAN+rVV10": 1.9, "HSE06": 2.272}, {"member": "α-In₂Se₃-type Al₂Se₃ (fourfold side up) on α-In₂Se₃-type Al₂Se₃ (fourfold side down), antiparallel", "r²SCAN+rVV10": 1.955, "HSE06": 2.327}, {"member": "α-In₂Se₃-type Ga₂Se₃ (fourfold side down) on α-In₂Se₃-type Ga₂Se₃ (fourfold side up), antiparallel", "r²SCAN+rVV10": 1.255, "HSE06": 1.656}, {"member": "α-In₂Se₃-type Ga₂Se₃ (fourfold side up) on α-In₂Se₃-type Ga₂Se₃ (fourfold side down), antiparallel", "r²SCAN+rVV10": 1.309, "HSE06": 1.705}, {"member": "α-In₂Se₃-type In₂S₃ (fourfold side down) on α-In₂Se₃-type In₂S₃ (fourfold side up), antiparallel", "note": "Its own record lists a doubt.", "r²SCAN+rVV10": 1.385, "HSE06": 1.845}, {"member": "α-In₂Se₃-type In₂S₃ (fourfold side up) on α-In₂Se₃-type In₂S₃ (fourfold side down), antiparallel", "note": "Its own record lists a doubt.", "r²SCAN+rVV10": 1.441, "HSE06": 1.932}, {"member": "α-In₂Se₃ (fourfold side down) on α-In₂Se₃ (fourfold side up), antiparallel", "note": "Its own record lists a doubt.", "r²SCAN+rVV10": 0.929, "HSE06": 1.283}, {"member": "α-In₂Se₃ (fourfold side up) on α-In₂Se₃ (fourfold side down), antiparallel", "note": "Its own record lists a doubt.", "r²SCAN+rVV10": 1.02, "HSE06": 1.369}, {"member": "α-In₂Se₃-type Al₂Te₃ (fourfold side down) on α-In₂Se₃-type Al₂Te₃ (fourfold side up), antiparallel", "r²SCAN+rVV10": 1.051, "HSE06": 1.341}, {"member": "α-In₂Se₃-type Al₂Te₃ (fourfold side up) on α-In₂Se₃-type Al₂Te₃ (fourfold side down), antiparallel", "r²SCAN+rVV10": 1.061, "HSE06": 1.352}, {"member": "α-In₂Se₃-type Ga₂Te₃ (fourfold side down) on α-In₂Se₃-type Ga₂Te₃ (fourfold side up), antiparallel", "note": "In rev-vdW-DF2, rev-vdW-DF2 with spin–orbit coupling, optB86b-vdW and LDA a gap is under 0.15 eV, or closed. So small a gap is rough, since the k-mesh and the smearing can move it by a few hundredths of an eV or more. Its own record lists a doubt.", "r²SCAN+rVV10": 0.321, "HSE06": 0.657}, {"member": "α-In₂Se₃-type Ga₂Te₃ (fourfold side up) on α-In₂Se₃-type Ga₂Te₃ (fourfold side down), antiparallel", "note": "In rev-vdW-DF2, rev-vdW-DF2 with spin–orbit coupling, optB86b-vdW and LDA a gap is under 0.15 eV, or closed. So small a gap is rough, since the k-mesh and the smearing can move it by a few hundredths of an eV or more. In rev-vdW-DF2, optB86b-vdW and LDA at least one stacking is a semimetal, so the barriers, and any energies from the usual k-points, are rough. Its own record lists a doubt.", "r²SCAN+rVV10": 0.246, "HSE06": 0.577}, {"member": "α-In₂Se₃-type In₂Te₃ (fourfold side down) on α-In₂Se₃-type In₂Te₃ (fourfold side up), antiparallel", "note": "Its own record lists a doubt.", "r²SCAN+rVV10": 0.79, "HSE06": 1.048}, {"member": "α-In₂Se₃-type In₂Te₃ (fourfold side up) on α-In₂Se₃-type In₂Te₃ (fourfold side down), antiparallel", "note": "Its own record lists a doubt.", "r²SCAN+rVV10": 0.813, "HSE06": 1.066}]}, {"quantity": "a lone shear wall's width in the continuum model, in nm", "methods_and_checks": ["Plane-wave PAW DFT in VASP, for free-standing layers with static nuclei, each in its method's own structure. Any values in HSE06 or the RPA are instead single points on the r²SCAN+rVV10 structures. Each layer's type of structure is assumed, and it may never have been made in that form. r²SCAN+rVV10's steps are 10% off measured ones in bilayers and 20% in thicker stacks, for BN and dichalcogenides. It puts MoS₂'s above those of WS₂, MoSe₂ and WSe₂, where the one study of all four puts it lowest. Barriers, binding energies and gaps weren't checked against measurements, and the one wall's width that was is 51% too large. "], "members": [{"member": "α-In₂Se₃-type Ga₂S₃ (fourfold side down) on α-In₂Se₃-type Ga₂S₃ (fourfold side up), antiparallel", "r²SCAN+rVV10": 3.97}, {"member": "α-In₂Se₃-type Ga₂S₃ (fourfold side up) on α-In₂Se₃-type Ga₂S₃ (fourfold side down), antiparallel", "r²SCAN+rVV10": 3.86}, {"member": "α-In₂Se₃-type Al₂Se₃ (fourfold side down) on α-In₂Se₃-type Al₂Se₃ (fourfold side up), antiparallel", "r²SCAN+rVV10": 5.02}, {"member": "α-In₂Se₃-type Al₂Se₃ (fourfold side up) on α-In₂Se₃-type Al₂Se₃ (fourfold side down), antiparallel", "r²SCAN+rVV10": 4.89}, {"member": "α-In₂Se₃-type Ga₂Se₃ (fourfold side down) on α-In₂Se₃-type Ga₂Se₃ (fourfold side up), antiparallel", "r²SCAN+rVV10": 4.32}, {"member": "α-In₂Se₃-type Ga₂Se₃ (fourfold side up) on α-In₂Se₃-type Ga₂Se₃ (fourfold side down), antiparallel", "r²SCAN+rVV10": 4.13}, {"member": "α-In₂Se₃-type In₂S₃ (fourfold side down) on α-In₂Se₃-type In₂S₃ (fourfold side up), antiparallel", "note": "Its own record lists a doubt.", "r²SCAN+rVV10": 3.68}, {"member": "α-In₂Se₃-type In₂S₃ (fourfold side up) on α-In₂Se₃-type In₂S₃ (fourfold side down), antiparallel", "note": "Its own record lists a doubt.", "r²SCAN+rVV10": 3.57}, {"member": "α-In₂Se₃ (fourfold side down) on α-In₂Se₃ (fourfold side up), antiparallel", "note": "Its own record lists a doubt.", "r²SCAN+rVV10": 3.68}, {"member": "α-In₂Se₃ (fourfold side up) on α-In₂Se₃ (fourfold side down), antiparallel", "note": "Its own record lists a doubt.", "r²SCAN+rVV10": 3.51}, {"member": "α-In₂Se₃-type Al₂Te₃ (fourfold side down) on α-In₂Se₃-type Al₂Te₃ (fourfold side up), antiparallel", "r²SCAN+rVV10": 4.55}, {"member": "α-In₂Se₃-type Al₂Te₃ (fourfold side up) on α-In₂Se₃-type Al₂Te₃ (fourfold side down), antiparallel", "r²SCAN+rVV10": 4.37}, {"member": "α-In₂Se₃-type In₂Te₃ (fourfold side down) on α-In₂Se₃-type In₂Te₃ (fourfold side up), antiparallel", "note": "Its own record lists a doubt.", "r²SCAN+rVV10": 3.61}, {"member": "α-In₂Se₃-type In₂Te₃ (fourfold side up) on α-In₂Se₃-type In₂Te₃ (fourfold side down), antiparallel", "note": "Its own record lists a doubt.", "r²SCAN+rVV10": 3.33}]}]}